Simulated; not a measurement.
{"formula": "Sr6Sn2NSe", "space_group": "Fm-3m", "property": "electric field gradients and quadrupole couplings", "method": {"name": "r²SCAN+rVV10", "program": "dft", "known_error": "In our tests on 74 crystals, 83 quadrupole couplings of various elements lay typically 10% from the measured ones, and within 25% four times in five, though small ones can be far off."}, "notes": ["The gradients are for atoms at rest. Vzz is the tensor's principal value of largest size. A coupling is the size of eQVzz/h, for the isotope's tabulated quadrupole moment Q (Stone, IAEA, INDC(NDS)-0833, 2021).", "Spin–orbit coupling is left out, which can move the gradients at and beside Sn. In our tests it moved some heavy elements' by next to nothing, and Bi's in Bi₂Se₃ by over half."], "structure": {"cell": {"a": 10.941}, "sites": [["Sr", "24e", 0.2328, 0, 0], ["Sn", "8c", 0.25, 0.25, 0.25], ["N", "4a", 0, 0, 0], ["Se", "4b", 0.5, 0.5, 0.5]], "relaxed_in": "r²SCAN+rVV10", "starting_structure": "a calculated one from the Alexandria database"}, "values": {"sites": {"Sr": {"Vzz_1e21_V_per_m2": -14.5, "asymmetry": 0.0, "Vzz_axis": "along ⟨100⟩ (towards a neighbouring N)", "isotope": "87Sr", "quadrupole_coupling_size_MHz": 107, "highest_NQR_line_MHz": 17.8}, "Sn": {"Vzz_1e21_V_per_m2": 0.0}, "N": {"Vzz_1e21_V_per_m2": 0.0}, "Se": {"Vzz_1e21_V_per_m2": 0.0}}}, "ground_state": {"method": "r²SCAN+rVV10", "program": "dft", "energy_above_hull_meV_per_atom": 91, "magnetic_order": "none"}, "notes_on_the_results": {"notes": ["Among the atoms of Sr, Vzz lies along 3 different directions."]}, "run_times": {"this_property": ["r²SCAN+rVV10 single point with electric field gradients, 2 runs (10 atoms): 14 s (11×11×11 k-mesh) and 15 s (9×9×9 k-mesh) on 16 vCPUs (Intel Xeon)."]}}